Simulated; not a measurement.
{"formula": "CuAu3Zn", "space_group": "C2/c", "property": "optical response and colour of a metal", "method": {"name": "r²SCAN", "program": "dft", "known_error": "In our tests on 21 metals, its reflectance near 633 nm missed the measured one by 4 percentage points in the median, but by 19 to 28 in copper, TiN and AuAl₂, and in an earlier test by 38 in VN."}, "notes": ["The spectrum is that of independent particles, without local fields or spin–orbit coupling. The free electrons' damping isn't calculated, but taken as 0.1 eV. The transitions between bands are smeared by 0.1 eV, and their lifetimes, which would smooth peaks and dips, are left out.", "A reflectance is a flat surface's at normal incidence, and the colour is that of its mirror reflection in daylight. They and ε are means over polarisations. The film is free-standing and has that mean ε, and the sunlight is AM1.5G. The sphere is far smaller than the wavelength, and a value for a range is a mean over photon energy.", "r²SCAN puts the filled d bands of Cu and Au too high, so any transitions from them begin too low, in a true metal by some tenths of an eV.", "The lowest plasmon is taken as the first energy at which ε₁ rises through zero with an ε₂ under 2, or under 5 if that zero is sharp."], "values": {"unscreened_plasma_energy_of_free_electrons_eV": 8.24, "least_unscreened_plasma_energy_over_polarisations_eV": 7.55, "polarisation_of_plasmon_and_onset": "in the direction in which the crystal conducts best", "lowest_plasmon_eV": null, "interband_onset_eV": null, "reflectance_percent": {"450 nm": 49, "550 nm": 72, "633 nm": 89, "650 nm": 90}, "permittivity_at_633_nm": {"ε1": -15, "ε2": 3.8}, "interband_ε2": {"0.5 eV": 51, "0.75 eV": 33, "1 eV": 21, "1.25 eV": 11, "1.5 eV": 5.4, "2 eV": 3.0, "3 eV": 7.4, "5 eV": 5.2}, "plasmonic_quality_−ε1/ε2_at_633_nm": 3.8, "colour_CIELAB": {"L*": 89, "a*": 5, "b*": 21, "C*": 22}, "sunlight_absorbed_by_an_opaque_piece_percent": 19, "daylight_through_a_10_nm_film_percent": 51, "width_of_hyperbolic_range_eV": 0.0, "absorption_of_a_small_sphere_in_water_um2_per_um3": {"400 to 700 nm": 29, "700 to 1350 nm": 1.0}, "mean_interband_ε2_from_800_to_2500_nm": 22}, "structure": {"cell": {"a": 4.57, "b": 15.117, "c": 4.572, "beta": 99.71}, "sites": [["Cu", "4e", 0, 0.152, 0.25], ["Au", "4e", 0, 0.5595, 0.25], ["Au", "4e", 0, 0.7503, 0.25], ["Au", "4e", 0, 0.9413, 0.25], ["Zn", "4e", 0, 0.3468, 0.25]], "relaxed_in": "r²SCAN", "starting_structure": "a calculated one from the Alexandria database"}, "ground_state": {"method": "r²SCAN", "program": "dft", "energy_above_hull_meV_per_atom": 3, "magnetic_order": "none"}, "notes_on_the_results": {"notes": ["The free electrons' plasma energy is 8.24 eV (8.9 at 40° from c, 8.2 at 30° from a and 7.6 along b). The plasmon is given for light polarised in the direction in which the crystal conducts best. That polarisation's ε₁ first rises through zero at 5.90 eV, but with an ε₂ of 4.5 that is too damped to count as a plasmon. With such a loss a zero counts only if its width is under a fifth of its energy, and this one's width is more than that energy. That polarisation has no plasmon up to 23 eV.", "Up to 8 eV, the mean ε₂ of the transitions between bands has a local peak of 7.4 at 3.1 eV. For light polarised in the direction in which the crystal conducts best, the ε₂ of the transitions between bands is already over 1 at 0.3 eV, the lowest energy that is looked at, so no onset is given.", "At 633 nm, depending on the polarisation, the reflectance runs from 87 to 91%, a contrast of 4 points.", "The absorption of a small sphere of it in water has no strong, clear peak between 0.5 and 5 eV, but rises to 79 μm² per μm³ by 5 eV. The sphere's plasmon needs ε₁ near −3.5 and a small ε₂.", "From 5.86 eV to 7.50 eV, ε₁ is negative for one polarisation and positive for another. But to count as hyperbolic it has to be larger in size than ε₂ in both, and no such range is 0.05 eV wide. Within that stretch it comes nearest at 6.11 eV, where ε is −0.15 + 4.2i along b and 0.16 + 4.4i nearly perpendicular to the ab plane."]}, "run_times": {"this_property": ["r²SCAN single point with independent-particle optics (10 atoms, 400 k-points, 100-point k-mesh for the optics, 140 bands, k·p interpolation between the k-points): 68 s on 16 vCPUs (Intel Xeon)."]}}